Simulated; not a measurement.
{"formula": "Fe3Ga", "space_group": "Fm-3m", "property": "phonon spectrum", "method": {"name": "harmonic phonons by finite displacements in r²SCAN", "program": "Our DFT code for the forces and phonopy 4.13 for the interpolation, with our own scripts for the force constants and sums", "known_error": "In our tests of r²SCAN, 11 of 136 crystals with a measured structure had an imaginary mode, and in 7 crystals whose lowest mode was at 20i to 73i cm⁻¹, VASP's lay within 9 cm⁻¹ of it."}, "notes": ["The force constants are from frozen waves at 6 distinct wavevectors, on a superlattice that is at least 11 Å across.", "The electrons are smeared by 0.15 eV, which weakens any anomaly that comes from the Fermi surface.", "The zone's boundary is listed only where a wave doubles the cell.", "The k-points can move a metal's low modes far: in our tests a denser mesh raised one by half in one metal, and made a large imaginary one real in another.", "The dispersion's lines are in the reciprocal axes of the conventional cell, and run from Γ up to the wave that doubles the primitive cell. A point with * is interpolated, which is least sure for the lowest branches, and can make a real mode imaginary. A mode with * that lies below the lowest calculated one may be the interpolation's own error.", "A negative frequency is an imaginary one.", "Wavevectors q are in the reciprocal axes of the conventional cell.", "The remaining notes are on the crystal's structure and ground state.", "A real form can lie above another if it is made at high pressure or temperature. DFT can also misrank two forms, as r²SCAN puts rutile above anatase, and hcp Co above bcc.", "r²SCAN puts the magnetic metals Cr, Fe and Co too low in energy beside many of their compounds, so one that has been made can seem unstable, most of all where that element is among its competing phases.", "r²SCAN can give a metal moments that are too large, or that the real one lacks, and can choose the wrong order."], "caution": "Some of these results are doubtful; see the notes after them.", "values": {"has_imaginary_modes": true, "most_imaginary_frequency_cm-1": -50, "most_imaginary_at": "q = (1/2, 1/2, 0)", "highest_frequency_cm-1": 293, "optical_frequencies_at_gamma_cm-1": [188, 188, 188, 204, 204, 204, 290, 290, 290], "frequencies_at_zone_boundary_cm-1": {"L": [65, 65, 123, 123, 133, 162, 241, 242, 255, 255, 261, 261], "X": [66, 66, 173, 198, 198, 206, 206, 207, 230, 231, 293, 293]}, "dispersion_cm-1": {"(ζ, 0, 0)": {"ζ = 0": [0, 0, 0, 188, 188, 188, 204, 204, 204, 290, 290, 290], "ζ = 1/4*": [36, 46, 46, 158, 158, 194, 205, 229, 229, 282, 284, 284], "ζ = 1/2": [90, 92, 92, 122, 122, 207, 208, 258, 258, 262, 268, 268], "ζ = 3/4*": [79, 79, 146, 154, 154, 208, 223, 240, 240, 242, 283, 283], "ζ = 1": [66, 66, 173, 198, 198, 206, 206, 207, 230, 231, 293, 293]}, "(ζ, ζ, 0)": {"ζ = 0": [0, 0, 0, 188, 188, 188, 204, 204, 204, 290, 290, 290], "ζ = 1/4*": [-47, 64, 94, 142, 147, 192, 201, 241, 245, 264, 280, 288], "ζ = 5/12*": [-56, 86, 114, 124, 165, 194, 198, 224, 261, 263, 271, 287], "ζ = 1/2": [-50, 77, 114, 140, 182, 190, 202, 210, 255, 265, 276, 287], "ζ = 3/4*": [43, 108, 111, 165, 190, 191, 207, 233, 252, 255, 269, 291], "ζ = 1": [66, 66, 173, 198, 198, 206, 206, 207, 230, 231, 293, 293]}, "(ζ, ζ, ζ)": {"ζ = 0": [0, 0, 0, 188, 188, 188, 204, 204, 204, 290, 290, 290], "ζ = 1/8*": [-12, -12, 64, 160, 177, 177, 214, 214, 231, 279, 288, 288], "ζ = 1/4*": [18, 18, 113, 137, 158, 158, 229, 229, 249, 259, 282, 282], "ζ = 3/8*": [48, 48, 112, 137, 137, 176, 218, 244, 244, 264, 271, 271], "ζ = 1/2": [65, 65, 123, 123, 133, 162, 241, 242, 255, 255, 261, 261]}}, "density_of_states": {"bin_width_cm-1": 20, "percent_of_modes": [0, 1, 3, 6, 4, 6, 6, 5, 8, 7, 8, 11, 10, 16, 7], "percent_imaginary": 2.3}, "mean_frequency_cm-1": null, "zero_point_energy_meV_per_atom": null, "vibrational_entropy_J_per_K_mol_atoms": null, "isochoric_heat_capacity_J_per_K_mol_atoms": null}, "structure": {"cell": {"a": 5.794}, "sites": [["Fe", "4a", 0, 0, 0], ["Fe", "8c", 0.25, 0.25, 0.25], ["Ga", "4b", 0.5, 0.5, 0.5]], "relaxed_in": "r²SCAN", "starting_structure": "a calculated one from the Materials Project"}, "ground_state": {"method": "r²SCAN", "program": "our DFT code", "energy_above_hull_meV_per_atom": 65, "magnetic_order": "ferromagnetic"}, "notes_on_the_results": {"notes": ["The imaginary modes weren't calculated again with more k-points, although too few can make one where the bands are steep.", "There are imaginary modes at 1 of the 6 wavevectors that were calculated. The lowest calculated mode is 50i cm⁻¹ at q = (1/2, 1/2, 0). It has 67% of its kinetic energy on Fe and 33% on Ga, and moves the atoms mostly across the wavevector. So in r²SCAN the crystal would distort at 0 K, but that functional can invent such a mode in a magnetic metal. In our test it gave a stable ferromagnet (hcp Co) a mode of about 250i cm⁻¹ in two codes, where PBEsol has a real one at 266 cm⁻¹.", "The sums over the modes don't count as values, since they need every mode to be real. With every imaginary mode, which is 2.3% of all, taken as a real one of the same size, the sums over the zone give a mean frequency of 187 cm⁻¹, a zero-point energy of 34.8 meV per atom, and at 298 K an entropy of 31.7 and a heat capacity of 23.1 J/(K·mol of atoms).", "The forces are those of its calculated ferromagnetic order at 0 K.", "The remaining notes are on the crystal's structure and ground state.", "The crystal lies 65 meV per atom above another structure of this formula, a measured one (COD 1525358) in space group Pm-3m."]}, "run_times": {"this_property": ["Our DFT code, r²SCAN single point (4 atoms, 3,456 k-points, spin-polarised): 24 s on 4 vCPUs (Intel Xeon).", "Our DFT code, r²SCAN single point, 11 runs (spin-polarised): from 56 s (4 atoms, 3,456 k-points) to 7.8 min (16 atoms, 864 k-points) on 16 vCPUs (Intel Xeon), summing to 43 min.", "phonopy, phonon spectrum and thermal properties from given force constants (4 atoms): 2 s on 4 vCPUs (AMD EPYC).", "phonopy, phonon density of states from given force constants (4 atoms): 3 s on 4 vCPUs (AMD EPYC).", "phonopy, phonon dispersion from given force constants (4 atoms): 2 s on 4 vCPUs (AMD EPYC).", "Together these used 11 vCPU-hours."]}}